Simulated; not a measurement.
{"formula": "Ag3RuBr7", "space_group": "Cm", "property": "band gap", "method": {"name": "HSE06, without phonons or spin–orbit coupling", "program": "dft", "known_error": "In our one test on a magnet of a 4d or 5d metal HSE06's gap was about 2 eV wider than the measured one, and in 44 magnetic insulators of 3d metals it missed by 0.7 eV on average."}, "notes": ["The least direct gap is taken within one spin.", "Coordinates of k are in the reciprocal axes of the conventional cell.", "The remaining notes are on the crystal's structure and ground state.", "Without a U, r²SCAN+rVV10 can turn an insulating oxide or halide with moments into a metal.", "r²SCAN+rVV10 can give a metal moments that are too large, or that the real one lacks, and can choose the wrong order."], "caution": "The crystal's structure or ground state is in some doubt; see the notes after the results.", "structure": {"cell": {"a": 8.777, "b": 10.257, "c": 6.637, "beta": 104.59}, "sites": [["Ag", "2a", 0, 0, 0], ["Ag", "4b", 0.0146, 0.2607, 0.6132], ["Ru", "2a", 0.4761, 0, 0.0852], ["Br", "2a", 0.27, 0, 0.285], ["Br", "2a", 0.6762, 0, 0.8721], ["Br", "2a", 0.9682, 0, 0.584], ["Br", "4b", 0.1292, 0.3256, 0.3006], ["Br", "4b", 0.3286, 0.1751, 0.8544]], "relaxed_in": "r²SCAN+rVV10", "starting_structure": "a calculated one from the Alexandria database"}, "values": {"band_gap_eV": 0.8, "gap_type": "between opposite spins", "valence_top_at": "zone-boundary point k = (0, 0, 0.5)", "conduction_bottom_at": "zone-boundary point k = (0.5, 0.5, −0.5)", "least_direct_gap_eV": 0.91, "least_direct_gap_at": "zone-boundary point k = (0, 0, 0.5)"}, "ground_state": {"method": "r²SCAN+rVV10", "program": "dft", "energy_above_hull_meV_per_atom": 59, "band_gap_eV": 0.0, "magnetic_order": "ferromagnetic", "kind_of_order_is_decided_in_this_method": false}, "notes_on_the_results": {"notes": ["The valence top is in the majority spin, and the conduction bottom in the other.", "The structure was relaxed as a metal's, since r²SCAN+rVV10 leaves it no gap.", "The remaining notes are on the crystal's structure and ground state.", "The crystal's relaxation moved far from the starting structure.", "The magnetic order is undecided, since the lowest states are too close to rank with confidence.", "The ground state leaves out spin–orbit coupling, which is strong on Ru, and can change or remove the moments, and with them the order and any gap."]}, "run_times": {"this_property": ["HSE06 single point with band energies, 2 runs (11 atoms, 60 k-points, spin-polarised): 2.0 min (bands at 5 k-points) and 3.4 min (bands at 7 k-points) on 16 vCPUs (Intel Xeon).", "HSE06 single point with band energies (11 atoms, 60 k-points, bands at 7 k-points, spin-polarised): 78 s on 32 vCPUs (Intel Xeon).", "PBEsol+U single point, 2 runs (11 atoms, 12 k-points, spin-polarised): 11 to 14 s each on 4 vCPUs (Intel Xeon).", "PBEsol+U search for the lowest filling of the orbitals (11 atoms, 12 k-points, spin-polarised, light settings): 77 s on 4 vCPUs (Intel Xeon).", "Together these used 2.2 vCPU-hours."]}}